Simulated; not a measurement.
{"what": "Modifying a surface, as before an etch: added I, on bare Nb(110)", "coverage": "1 I atom in the cell, which is 1.1 per nm², or 1/12 for each (1×1) cell of the unreconstructed face", "series": "The coverage changes, through 1, 3, 4, 6, 9 and 12 in the cell.", "method": "Plane-wave PAW DFT in our DFT code, with a smooth cutoff centred on 570 eV, a shifted 3×4 mesh, a dipole correction, and Gaussian smearing of 0.2 eV, extrapolated to zero. Slabs and gases were relaxed in r²SCAN+rVV10. RPBE and rev-vdW-DF2 are single points on the r²SCAN+rVV10 structures and lattice, and of those only rev-vdW-DF2 has dispersion. The cell keeps the untreated lattice, so a modified layer can be strained. Energies have no zero-point, thermal or spin–orbit terms, and none is a barrier. Each slab's energy had a search for lower electronic states, spin-polarised ones included. Each gas is the lowest of a few shapes, in each functional's own lowest spin, which needn't be the measured ground state.", "starting_surface": "Nb₆₀, over 92.1 Å². The slab was cut from the bulk crystal, with 5 atomic layers. The lowest 2 are held at the bulk's places.", "search": "Basin hopping with short anneals, on the learned potentials PET-MAD-XS and PET-MAD-S (1.6), which have no spin, tried 7,392 structures, with the added atoms on the surface, in its bonds and beneath it. The lowest structures with other added elements were also tried here, first on a learned potential. The surface's own atoms could move, but none was added or lost. A structure didn't count if a molecule had come off, if two like added atoms had bonded, if one lay among the held atoms, or if it stood over 6 Å above the starting top. DFT calculated 2 of them and relaxed 2, with PET-MAD-S choosing the optimiser's steps. DFT ranked them without spin, apart from the few that had a search for lower states. The lowest in this cell needn't be the real surface's form, nor one that it can reach.", "known_errors": "This kind's check against measurements passed for structures, and missed for energies and levels. In r²SCAN+rVV10, 25 bond lengths of adatoms on metals, Si and Ge were off by a mean 1.3% (0.03 Å), and the commonest site was right in all 30 layers, though for I on Ni(100) the lowest structure was a rebuilt one, and not the measured overlayer. It overbound H, O, Cl and I on metals by a mean 12% of the bond to the free atom (0.41 eV in 14 cases, against a mark of 8%), and by 28% in the four with a halogen. On those 14, rev-vdW-DF2 erred by 12% and RPBE by 5%. They take the lowest calculated coverage, which can be below the measured one. In r²SCAN+rVV10, eight changes of a work function, ionisation energy or electron affinity were off by a mean 38% (0.51 eV, against a mark of 25%), and 11 of 12 measured signs were right. The largest error was 87% (2.6 eV), for O on diamond, where the search found a rebuilt layer that the real surface needn't have. Against nine measured enthalpies of reactions among main-group gases, the bare electronic energies were off by a mean 2% (0.16 eV) in r²SCAN+rVV10, 8% in RPBE, 5% in rev-vdW-DF2 and 2% in HSE06. Against four of tungsten's fluorides, which also lack spin–orbit coupling, r²SCAN+rVV10 overbound by a mean 7% (0.9 eV). Removal energies haven't been checked against measurements, and aren't etch rates. They can jump by several eV between coverages, with how well the hole heals. Of about 1,600 whose remaining atoms another calculation also reached, a fifth were over 10% lower with the rest in its lowest known form. RPBE's removal energies can be far below the others'. In one test each on Si, TiN and HfO₂, relaxing the slabs in RPBE at its own volume raised them by 1, 5 and 19% (up to 0.65 eV), which closed under a fifth of that difference. A second search, twice as hard and from another seed, ended over 0.05 eV a cell above or below the first in 3 of 78 plain overlayers, and in 33 of 76 rebuilt layers. Those 33 differed by a median 3% of the mean reaction energy (0.04 eV), and four by over 10%. On the same structures and one k-point, VASP differed from our DFT code by a mean 0.7% in both 173 reaction energies (0.01 eV) and 100 removal energies (0.03 eV).", "lowest_structure_in_r²SCAN+rVV10": "The added atoms lie on the surface, and break none of its back bonds.", "reaction_energies_eV (negative is downhill)": [{"reaction": "1/2 I₂(g) → I(surface)", "mean_from_the_starting_surface": {"r²SCAN+rVV10": -3.26, "RPBE": -2.44, "rev-vdW-DF2": -2.93}, "methods_on_its_sign": "they agree"}, {"reaction": "I(g) → I(surface)", "mean_from_the_starting_surface": {"r²SCAN+rVV10": -4.3, "RPBE": -3.43, "rev-vdW-DF2": -4.05}, "methods_on_its_sign": "they agree"}, {"reaction": "HI(g) → I(surface) + 1/2 H₂(g)", "mean_from_the_starting_surface": {"r²SCAN+rVV10": -3.21, "RPBE": -2.4, "rev-vdW-DF2": -2.92}, "methods_on_its_sign": "they agree"}], "taking_off_an_atom": {"about": "The energy to take one atom of the surface into the gas, alone or with ligands from within 5 Å. PET-MAD-S ranked up to 12 unlike atoms that have enough within that reach, mostly with only their own and the nearest others, and DFT relaxed what the easiest of those left behind. That had no further search, so each value is an upper bound on its reaction's energy in this cell. A lone atom was taken from a modified site. Bonds and moves are net changes, since a like atom can drop into the hole. Only these products were tried.", "from_this_surface": [{"leaves_as": "Nb(g)", "its_unpaired_electrons_in_r²SCAN+rVV10": 5, "energy_eV": {"r²SCAN+rVV10": 8.09, "RPBE": 7.53, "rev-vdW-DF2": 8.62}, "methods_on_the_sign": "they agree", "bonds_cut": {"Nb–Nb": 6, "Nb–I": 1}, "atoms_tried": 2, "largest_move_of_the_rest_Å": 0.36}], "from_the_starting_surface": [{"leaves_as": "Nb(g)", "its_unpaired_electrons_in_r²SCAN+rVV10": 5, "energy_eV": {"r²SCAN+rVV10": 8.08, "RPBE": 7.62, "rev-vdW-DF2": 8.63}, "methods_on_the_sign": "they agree", "bonds_cut": {"Nb–Nb": 6}, "atoms_tried": 2, "largest_move_of_the_rest_Å": 0.13}]}, "the_modified_layer": {"about": "All in r²SCAN+rVV10, as means over each group. For the surface's own atoms, two numbers are the values before and after the modification. Bonds are judged by distance. A back bond joins two of the starting surface's atoms, other than H and terminal groups, and counts as broken once it's 25% longer or another atom has gone into it. ICOHP (more negative for a stronger covalent bond, and not a bond energy) and the bond order ICOBI come from our DFT code's own, still provisional projection, and compare only between bonds of the same elements. Bader's charges are left out where their basins are in doubt. Löwdin's depend on the projection, and show only trends.", "added_atoms": [{"atoms": "1 I, bonded to 4 Nb", "height_over_those_Å": 2.2, "Bader_charge_e": -0.58, "Löwdin_charge_e": -0.03, "I–Nb": {"length_Å": 3.029, "range_Å": [2.84, 3.22], "ICOHP_eV": -1.62, "ICOBI": 0.29}}], "lowest_and_highest_added_atom_over_the_starting_top_Å": [2.24, 2.24], "mean_distance_to_the_nearest_like_added_atom_Å": {"I": 9.32}, "the_surface's_atoms": [{"atoms": "4 Nb, bonded to 1 I of the added atoms", "rise_Å": 0.05, "Bader_charge_e": [-0.1, 0.07], "change_of_Löwdin_charge_e": 0.06, "back_bonds_an_atom": {"before": 6.0, "kept": 6.0}, "kept_back_bonds": {"to": "Nb", "length_Å": [2.827, 2.856], "ICOHP_eV": [-2.13, -2.01], "ICOBI": [0.602, 0.569]}}], "broken_back_bonds_in_the_cell": 0}, "levels_eV": {"work_function_before_and_after": {"r²SCAN+rVV10": [4.69, 4.42], "RPBE": [4.38, 4.15], "rev-vdW-DF2": [4.72, 4.47]}, "its_change": {"r²SCAN+rVV10": -0.27, "RPBE": -0.24, "rev-vdW-DF2": -0.25}}, "other_structures": {"others_that_r²SCAN+rVV10_relaxed_to_within_0.01_to_0.2_eV_a_cell": 0, "some_with_other_sites_or_bonds (which needn't be the next lowest)": [{"r²SCAN+rVV10_energy_above_this_one_eV_a_cell": 0.0, "added_atoms": "1 I bonded to 3 Nb. Broken bonds of the surface's own: 0."}]}, "structure": {"about": "Relaxed in r²SCAN+rVV10, in Cartesian Å, and without its 36 deepest atoms.", "cell": [[10.925, 0.0, 0.0], [-3.973, 8.427, 0.0], [0.0, 0.0, 29.0]], "added": ["I 8.44 1.41 13.46"], "others": ["Nb 7.43 3.54 11.28", "Nb 5.48 7.70 11.28", "Nb -0.87 2.17 11.26", "Nb 6.82 0.64 11.26", "Nb 7.93 6.32 11.24", "Nb 4.98 4.92 11.24", "Nb 1.99 3.51 11.21", "Nb -0.01 7.72 11.21", "Nb -0.49 4.91 11.20", "Nb 2.48 6.32 11.20", "Nb 1.49 0.71 11.20", "Nb 4.46 2.10 11.20", "Nb 8.44 1.41 9.04", "Nb 6.46 5.62 9.01", "Nb 3.98 7.03 9.00", "Nb 8.93 4.21 9.00", "Nb 6.94 8.42 9.00", "Nb 5.97 2.81 9.00", "Nb -1.50 7.02 8.98", "Nb 3.49 4.22 8.98", "Nb 0.99 5.62 8.95", "Nb 2.98 1.40 8.95", "Nb 0.52 2.82 8.93", "Nb 1.46 8.41 8.93"]}, "run_times": ["r²SCAN+rVV10 relaxation of the starting surface in our DFT code, with other functionals' single points (60 atoms): 4,044 s on 16 vCPUs (Intel Xeon).", "r²SCAN+rVV10 relaxations of a gas in our DFT code, with other functionals' single points, 5 runs (1 to 2 atoms): 29 to 966 s each on 8 vCPUs (AMD EPYC).", "relaxations with the treatment undone, on the learned potential PET-MAD-S (1.6): 13 s on 32 vCPUs (AMD EPYC 9755).", "r²SCAN+rVV10 relaxations of the surfaces that products leave behind, in our DFT code, with other functionals' single points, 2 runs (59 to 60 atoms): 915 to 2,125 s each on 32 vCPUs (AMD EPYC, Intel Xeon Platinum 8488C).", "basin hopping on the learned potentials PET-MAD-XS and PET-MAD-S (1.6), 2 runs (61 atoms): 363 to 492 s each on 16 vCPUs (AMD EPYC, Intel Xeon).", "r²SCAN+rVV10 relaxations of a coverage's candidates in our DFT code, with other functionals' single points (61 atoms): 1,512 s on 32 vCPUs (AMD EPYC).", "relaxations with a learned potential, and not DFT (61 atoms): 1 s on one shared H100."]}